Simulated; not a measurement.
{"formula": "Li3Fe2TiO6", "space_group": "P-1", "property": "magnetic ground state among collinear orders", "method": {"name": "r²SCAN+U (U = 2.5 eV on Fe and 1.4 eV on Ti)", "program": "dft", "known_error": "On oxides and halides with a U in our tests, it told rightly whether a magnet has a net moment or is an antiferromagnet in 158 of 184, missed measured ordered moments by 0.3 μB on average, and gave an order to 10 of 11 that really have none. Its competing phases and elements may have used any of our builds. Put on one zero, their energies agreed within 0.13 meV per atom in nine of ten, but about one magnetic run in fifty ended in another state."}, "notes": ["The moments are spins alone, and a site's is that within a sphere whose radius is about 0.4 of its atom's shortest bond.", "A label such as O1 counts that element's sites, in the structure's order.", "In our tests on oxides, the gap in r²SCAN with a U missed measured ones by 0.5 eV on average, and was about as often too wide as too narrow."], "caution": "Some of these results are doubtful; see the notes after them.", "structure": {"cell": {"a": 2.959, "b": 5.944, "c": 6.6, "alpha": 103.48, "beta": 102.32, "gamma": 90.19}, "sites": [["Li", "1a", 0, 0, 0], ["Li", "2i", 0.3261, 0.6635, 0.664], ["Fe", "2i", 0.3519, 0.1495, 0.6526], ["Ti", "1c", 0, 0.5, 0], ["O", "2i", 0.1379, 0.0775, 0.3288], ["O", "2i", 0.157, 0.5904, 0.312], ["O", "2i", 0.4995, 0.7228, 0.9994]], "relaxed_in": "r²SCAN+U (U = 2.5 eV on Fe and 1.4 eV on Ti)", "starting_structure": "a calculated one from the Materials Project"}, "values": {"magnetic_order": "antiferromagnetic", "kind_of_order_is_decided_in_this_method": true, "net_moment_μB_per_formula_unit": 0.0, "site_moments_μB": {"Fe": [3.71, -3.71], "O1": [0.1, -0.1], "O3": [0.05, -0.05]}, "list_of_orders": [{"order": "spins opposed in none of the Fe–Fe pairs at 2.67 Å, half at 2.87 Å, half at 5.16 Å and none at 5.28 Å", "energy_meV_per_magnetic_atom": -3.6}, {"order": "spins opposed in none of the Fe–Fe pairs at 2.67 Å, half at 2.87 Å, half at 5.16 Å and all at 5.28 Å", "energy_meV_per_magnetic_atom": -3.4}, {"order": "the ground state's order (spins opposed in none of the Fe–Fe pairs at 2.67 Å, all at 2.87 Å, none at 5.16 Å and all at 5.28 Å)", "energy_meV_per_magnetic_atom": -3.3}, {"order": "spins opposed in none of the Fe–Fe pairs at 2.67 Å, all at 2.87 Å, all at 5.16 Å and none at 5.28 Å", "energy_meV_per_magnetic_atom": -3.2}, {"order": "parallel spins", "energy_meV_per_magnetic_atom": 0}, {"order": "spins opposed in all of the Fe–Fe pairs at 2.67 Å, none at 2.87 Å, none at 5.16 Å and all at 5.28 Å", "energy_meV_per_magnetic_atom": 216}]}, "ground_state": {"method": "r²SCAN+U", "program": "dft", "energy_above_hull_meV_per_atom": 46}, "notes_on_the_results": {"notes": ["By their coarse meshes of k-points, the list's energies can be several meV off.", "The crystal's relaxation began in space group C2/m with 12 atoms in the primitive cell, and didn't keep that symmetry.", "The lowest calculated mixture of competing phases rests on the fitted energy of Fe, with which that metal's compounds are usually off by 0.1 eV for each of its atoms, and seldom by over 0.3. Alloys and other metal-rich compounds of Fe are left out in r²SCAN+U, and one of them might lower the mixture.", "Spins are parallel out to 2.66 Å, and opposed in all of the Fe–Fe pairs at 2.84 Å and in all at 2.96 Å.", "This is the lowest state found from 19 collinear starts. The list's distances and energies, per Fe, are from rougher runs with fewer k-points, on the structure relaxed from parallel spins. With the two compared states relaxed and with the full k-points, this state lies 4.5 meV per Fe below parallel spins. The order that is lowest in the list has no final run to set against this one, so the pattern of the opposed spins is in doubt. The list leaves out further states, from −2.6 up.", "A run that starts from free atoms' orbitals, with high parallel spins, ends instead in a metal. That lies 21 meV per atom above the lowest state that a search of the orbitals finds, with both on a starting guess that a learned potential had relaxed and DFT hadn't."]}}